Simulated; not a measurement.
{"formula": "BiHfIrO6", "space_group": "P-31c", "property": "lattice thermal conductivity", "of": {"temperature_K": 600}, "method": {"name": "the phonons' Boltzmann equation with three-phonon, four-phonon and isotope scattering but none by electrons or spins, and wave-like tunnelling between branches, on forces from r²SCAN", "program": "The DFT code, phono3py 4.13 and FourPhonon 1.3, with our own scripts for the force constants", "known_error": "In our test on six metals, against the lattice's part in published calculations that have the electrons' scattering, three came within 15% and three were about 2 to 4 times too high, and four carbides and nitrides that we checked for their high values were 4 to 9 times too high."}, "notes": ["The crystal is taken as perfectly ordered, and any mixing of its elements on one kind of site, as in a solid solution, would usually lower the conductivity, and greatly if their masses differ widely.", "The conductivity is a mean over directions, for the perfect lattice as it is at 0 K, whether or not that survives to this temperature.", "The force constants were fitted to the forces in 78 randomly displaced supercells, without the long-range forces of Born charges, which need a gap.", "The forces are those of the ferromagnetic state that was calculated, at 0 K. Heat that the spins carry is left out, and so is their scattering of phonons. That scattering would lower the lattice's part, above all where the spins are disordered.", "In r²SCAN the crystal has no gap, or one of under 0.1 eV. Heat that electrons carry, which is most of a good metal's, is left out, and so is their scattering of phonons. In our test, InAs, InSb and black phosphorus, whose calculated gaps are under 0.1 eV, came within 13% of their measured conductivities. Cu, TiC and θ-TaN came within 15% of the lattice's part in published calculations that have that scattering, but W was 4 times as high. Al was about 2 to 3.5 times as high as published even without it. TiN, HfN, TaC and NbC, which were checked for their high values, were 4 to 9 times as high as published lattice parts.", "The strongest bonds set the cubic forces' share, which says little of a loosely held atom.", "The carriers' medians are weighted by the heat that each mode carries, and that of the free path needn't be the product of the other two. These medians follow whichever modes still carry the heat, so more scattering can raise them.", "Branches are counted from the lowest at each wavevector.", "The phonons' mesh has 405 wavevectors, and a listed mode's share of the heat is that of all its equivalent wavevectors together. The modes nearest Γ also stand for the longer waves that the mesh misses, so their shares, and those of the lowest frequencies, depend on the mesh. The four-phonon rates are sampled at random, so the lifetime and share of a mode that is scattered mostly that way can be far off.", "Tunnelling between branches is in the conductivity, and is left out of the shares of the heat and of the medians.", "The heat capacity and the diffusivity too are the vibrations' alone.", "The supercells' electrons are smeared by 0.2 eV, which weakens any anomaly that comes from the Fermi surface.", "Wavevectors q are in the reciprocal axes of the conventional cell.", "The vibrations are calculated without spin–orbit coupling, which can shift them with such heavy atoms.", "The remaining notes are on the crystal's structure and ground state.", "Without a U, r²SCAN can turn an insulating oxide or halide with moments into a metal.", "The magnetic orders were compared without spin–orbit coupling, which is strong on Ir, and can change which is lowest.", "r²SCAN can give a metal moments that are too large, or that the real one lacks, and can choose the wrong order."], "caution": "Some of these results are doubtful; see the notes after them.", "structure": {"cell": {"a": 5.308, "c": 9.919}, "sites": [["Bi", "2b", 0, 0, 0], ["Hf", "2c", "1/3", "2/3", 0.25], ["Ir", "2d", "2/3", "1/3", 0.25], ["O", "12i", 0.0154, 0.3686, 0.639]], "relaxed_in": "r²SCAN", "starting_structure": "a calculated one from the Alexandria database"}, "values": {"conductivity_W_per_m_K": 1.3, "conductivity_by_axis_W_per_m_K": {"a": 1.3, "b": 1.3, "c": 1.4}, "isotopically_pure_conductivity_W_per_m_K": 1.3, "conductivity_in_100_nm_grains_W_per_m_K": 1.2, "conductivity_by_axis_within_one_100_nm_grain_W_per_m_K": {"a": 1.2, "b": 1.2, "c": 1.2}, "frequency_below_which_heat_is_carried_in_100_nm_grains_cm-1": {"50%": 47, "90%": 321}, "percent_of_heat_by_the_lowest_three_branches_in_100_nm_grains": 63, "lattice_thermal_diffusivity_mm2_per_s": 0.46, "isochoric_heat_capacity_MJ_per_m3_K": 2.9, "heat_carriers": {"median_free_path_nm": 6.2, "median_speed_km_per_s": 2.0, "median_lifetime_ps": 2.9, "percent_of_heat_capacity_that_carries_half_the_heat": 0.93}, "frequency_below_which_heat_is_carried_cm-1": {"50%": 44, "90%": 285}, "percent_of_heat_by_frequency_cm-1": {"0 to 50": 59, "50 to 100": 21, "100 to 150": 3, "150 to 200": 1, "200 to 250": 4, "250 to 300": 3, "300 to 350": 1, "350 to 400": 0, "400 to 450": 2, "450 to 500": 4, "over 500": 3}, "percent_of_heat_by_branch": {"1": 27, "2": 21, "3": 19, "4": 4, "5": 3, "6": 2, "7 to 54": 24}, "modes_that_carry_the_most_heat": [{"branch": 1, "at": "q = (1/9, 0, 1/5)", "equivalent_wavevectors": 12, "frequency_cm-1": 22, "speed_km_per_s": 2.1, "lifetime_ps": 18, "percent_of_heat": 7.4}, {"branch": 3, "at": "q = (1/9, 0, 0)", "equivalent_wavevectors": 6, "frequency_cm-1": 39, "speed_km_per_s": 4.4, "lifetime_ps": 4.9, "percent_of_heat": 5.4}, {"branch": 2, "at": "q = (1/9, 0, 1/5)", "equivalent_wavevectors": 12, "frequency_cm-1": 27, "speed_km_per_s": 2.5, "lifetime_ps": 8.0, "percent_of_heat": 4.6}, {"branch": 1, "at": "q = (1/9, 0, 0)", "equivalent_wavevectors": 6, "frequency_cm-1": 19, "speed_km_per_s": 2.1, "lifetime_ps": 15, "percent_of_heat": 3.9}, {"branch": 1, "at": "q = (1/9, 0, 2/5)", "equivalent_wavevectors": 12, "frequency_cm-1": 31, "speed_km_per_s": 2.0, "lifetime_ps": 12, "percent_of_heat": 3.6}, {"branch": 3, "at": "q = (1/9, 0, 1/5)", "equivalent_wavevectors": 12, "frequency_cm-1": 47, "speed_km_per_s": 3.7, "lifetime_ps": 2.7, "percent_of_heat": 3.4}, {"branch": 2, "at": "q = (1/9, 0, 0)", "equivalent_wavevectors": 6, "frequency_cm-1": 23, "speed_km_per_s": 2.7, "lifetime_ps": 7.5, "percent_of_heat": 3.1}, {"branch": 3, "at": "q = (0, 0, 1/5)", "equivalent_wavevectors": 2, "frequency_cm-1": 26, "speed_km_per_s": 3.7, "lifetime_ps": 10, "percent_of_heat": 2.4}], "heat_capacity_weighted_anharmonic_linewidth_percent_of_frequency": 6.6, "cubic_forces_at_classical_thermal_displacements_percent_of_harmonic": 23, "four_phonon_percent_of_heat_carrying_phonons_scattering": 17, "tunnelling_percent_of_conductivity": 37}, "ground_state": {"method": "r²SCAN", "program": "dft", "energy_above_hull_meV_per_atom": 107, "magnetic_order": "ferromagnetic"}, "notes_on_the_results": {"notes": ["The conductivity would be 15% higher without four-phonon scattering, and unchanged in the relaxation-time approximation.", "Our own correction for the longest sound waves, which phono3py's mesh samples poorly, gives 9% of the conductivity.", "The grains' walls are taken to scatter every phonon. The conductivity in grains includes 0.49 W/(m K) of tunnelling, which was calculated again with the walls' scattering added to the modes' widths. The values by axis within one grain include tunnelling.", "Tunnelling isn't calculated again for the mean values without four-phonon scattering and with one isotope of each element, but is held at 0.49 W/(m K).", "By the fitted force constants, the lowest optical mode at Γ is 77 cm⁻¹, moving the atoms mostly perpendicular to c, with 49% of its kinetic energy on Hf, 36% on Ir and 15% on O; and the lowest mode of the waves that double the cell, at M, is 30 cm⁻¹, with 46% of its kinetic energy on Hf, 40% on Bi and 10% on O. Under 40 cm⁻¹ the fit can be off by tens of cm⁻¹, and can hide a weak instability. A mode can be low because its atoms are heavy, so these shares needn't show which atom is held most loosely. But a separate calculation by frozen waves gave 23i cm⁻¹ for the lowest optical mode at Γ. So at least one of the two calculations is off there, and the conductivity may be too.", "At 600 K its phonons are strongly damped. Heat then also shifts their frequencies, which is left out, and can change the value by a third or more.", "The fitted force constants give no imaginary phonon.", "Its harmonic spectrum, by frozen waves, has a mode of 23i cm⁻¹ at Γ, so the crystal may distort at 0 K, and all of this is for the undistorted structure. r²SCAN can invent an imaginary mode in a magnetic metal: in our test it gave a stable ferromagnet (hcp Co) a large one, in two programs. In those waves only one wavevector has an imaginary mode, as in that test, so it may well be invented, and the same error may be in the other modes.", "The remaining notes are on the crystal's structure and ground state.", "The Ir ions lie on a symmetry axis and, by a rough count from the net moment, may have their d level partly filled. Uniform strains that split it led to no clearly lower state, but no run started from a Jahn–Teller distortion that alternates from ion to ion. So r²SCAN could have missed a gap that needs such a distortion, or an order of the orbitals or charges.", "Spin–orbit coupling takes the ground state's density of states at the Fermi level from 0.27 to 0.21 per eV per atom."]}, "run_times": {"this_property": ["Drawing of randomly displaced supercells: 2 s on 4 vCPUs (Intel Xeon).", "r²SCAN single point, 82 runs (spin-polarised): from 48 s (54 atoms, 3×3×3 k-mesh) to 3.8 min (90 atoms, 36 k-points) on 16 vCPUs, summing to 2.5 h.", "phono3py and FourPhonon, phonon Boltzmann transport with three-phonon scattering and randomly sampled four-phonon processes, after a fit of force constants to given forces (18 atoms, 405 three-phonon q-points): 3.9 min on 16 vCPUs (Intel Xeon).", "Together these used 40 vCPU-hours."]}}